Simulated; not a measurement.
{"formula": "RbCdPdF6", "space_group": "Imma", "property": "refractive index and optical absorption", "method": {"name": "r²SCAN by independent particles, moved to HSE06's gap, without excitons, local fields, phonons or spin–orbit coupling", "program": "dft", "known_error": "We have no test on magnets, and in our tests on 54 other crystals with direct gaps over 1.2 eV, it missed the refractive index measured below the gap by 3% on average."}, "notes": ["The onsets share the error of HSE06's gap. In our one test on a magnet of a 4d or 5d metal HSE06's gap was about 2 eV wider than the measured one, and in 44 magnetic insulators of 3d metals it missed by 0.7 eV on average.", "The remaining notes are on the crystal's structure and ground state.", "r²SCAN can choose the wrong magnetic order, or give one to a crystal that really has none."], "caution": "Some of these results are doubtful; see the notes after them.", "structure": {"cell": {"a": 7.278, "b": 7.762, "c": 10.21}, "sites": [["Rb", "4e", 0, 0.25, 0.6518], ["Cd", "4c", 0.25, 0.25, 0.25], ["Pd", "4a", 0, 0, 0], ["F", "4e", 0, 0.25, 0.0879], ["F", "4e", 0, 0.25, 0.3636], ["F", "16j", 0.1896, 0.0269, 0.8661]], "relaxed_in": "r²SCAN", "starting_structure": "a calculated one from the Alexandria database"}, "values": {"refractive_index_at_long_wavelengths": 1.65, "electronic_permittivity": 2.73, "refractive_index_at_589_nm": 1.71, "refractive_index_at_589_nm_by_polarisation": {"along a": 1.66, "along b": 1.77, "along c": 1.68}, "birefringence_at_long_wavelengths": 0.037, "birefringence_at_589_nm": 0.109, "abbe_number": 12, "onset_of_direct_absorption_at_1_per_μm_eV": 3.31, "onset_above_band_gap_eV": 0.21, "onset_of_direct_absorption_at_10_per_μm_eV": 3.35, "direct_absorption_at_589_nm_per_μm": 0, "efficiency_of_an_ideal_solar_cell_0.5_μm_thick_by_direct_absorption_percent": 1.9}, "ground_state": {"method": "r²SCAN", "program": "dft", "energy_above_hull_meV_per_atom": 48, "magnetic_order": "antiferromagnetic"}, "notes_on_the_results": {"notes": ["Every transition is moved up by 1.73 eV, which makes the least direct gap 3.10 eV, as in HSE06. That is also its band gap.", "The transition across r²SCAN's least direct gap is forbidden or nearly so: its Kane energy 2|p|²/m is under 0.01 eV. The first transition at that point whose mean Kane energy is 1 eV or more lies 2.76 eV higher.", "The polarisations' onsets lie close together: their spread, from where one reaches 1 per μm to where all do, is 0.05 eV.", "Up to 10 eV, the mean ε₂, smoothed by 0.1 eV, has peaks of 3.2 at 3.4 eV, 0.37 at 4.7 eV and 3.4 at 7.1 eV.", "Sunlight (AM1.5G) offers 1.3 mA/cm² above the band gap of 3.10 eV, of which a film 500 nm thick on a mirror, with no reflection at its front, absorbs 0.7. With only the radiative loss of a perfect absorber with that gap, a film's efficiency would be 1.9%. That is as uncertain as the absorption near the edge.", "The shift exceeds the gap that it corrects, so the strength of the absorption near the edge is uncertain. Where that absorption is strong, the index is uncertain too, even at long wavelengths. In a magnet one shift for all transitions is crude, and those within an ion's own shell, which colour many such crystals, are missing.", "The remaining notes are on the crystal's structure and ground state.", "Without a U, the gap in r²SCAN of a compound with moments on an open d shell can be several times too narrow."]}, "run_times": {"this_property": ["HSE06 single point with band energies (36 atoms, 18 k-points, bands at 6 k-points, spin-polarised): 87 s on 32 vCPUs (Intel Xeon).", "r²SCAN single point with independent-particle optics (36 atoms, 72 k-points, 36-point k-mesh for the optics, 316 bands, k·p interpolation between the k-points, spin-polarised): 4.1 min on 16 vCPUs (Intel Xeon).", "r²SCAN single point with independent-particle optics (36 atoms, 72 k-points, 1 k-point for the optics, 68 empty bands, spin-polarised): 92 s on 16 vCPUs (Intel Xeon).", "Together these used 2.3 vCPU-hours."]}}